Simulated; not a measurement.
{"formula": "Ba2InGeSe5", "space_group": "Cmc2_1", "property": "Bader charges", "method": {"name": "r²SCAN+rVV10, with Bader's analysis of the density", "program": "our DFT code", "known_error": "In our tests on over 100 crystals, our DFT code's and VASP's mean charges of an element differed by 0.01 e in the median, and by about 0.3 e at most, in perchlorates, where our DFT code's match a calculation with all the electrons."}, "notes": ["Sites are numbered by element in the order of the structure's list, and are given only where an element's atoms differ by 0.05 e or more.", "A Bader charge is not an oxidation state: in a salt it's usually smaller, and in an alloy it also counts how the atoms share the space.", "Our own script averages the atoms' charges, and gives any maximum of the density on a bond between two like atoms of a non-metal or metalloid to those atoms.", "Electrons between the atoms, as in an electride, count as an atom's unless the density has a maximum there."], "structure": {"cell": {"a": 4.25, "b": 19.103, "c": 12.76}, "sites": [["Ba", "4a", 0, 0.1156, 0], ["Ba", "4a", 0, 0.1268, 0.3879], ["In", "4a", 0, 0.4334, 0.2344], ["Ge", "4a", 0, 0.2289, 0.6687], ["Se", "4a", 0, 0.0428, 0.6246], ["Se", "4a", 0, 0.2841, 0.0388], ["Se", "4a", 0, 0.3035, 0.3106], ["Se", "4a", 0, 0.3542, 0.6915], ["Se", "4a", 0, 0.4986, 0.4093]], "relaxed_in": "r²SCAN+rVV10", "starting_structure": "a calculated one from the Alexandria database"}, "values": {"mean_charges_e": {"Ba": 1.45, "In": 1.11, "Ge": 0.81, "Se": -0.96}, "charges_of_unlike_sites_e": {"Se1": -0.9, "Se2": -0.9, "Se3": -0.87, "Se4": -1.03, "Se5": -1.12}, "mean_basin_volumes_Å3": {"Ba": 26.7, "In": 19.8, "Ge": 18.0, "Se": 33.6}}, "ground_state": {"method": "r²SCAN+rVV10", "program": "our DFT code", "energy_above_hull_meV_per_atom": 99, "magnetic_order": "none"}, "run_times": {"this_property": ["Our DFT code, r²SCAN+rVV10 single point with Bader charges (18 atoms, 180 k-points): 53 s on 16 vCPUs (AMD EPYC)."]}}